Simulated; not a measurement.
{"formula": "MnNi6Al", "space_group": "P4/mmm", "property": "orbital make-up of the electronic states", "method": {"name": "r²SCAN, with Löwdin's projections of the states", "program": "our DFT code", "known_error": "In our tests on 61 crystals, our DFT code and VASP agreed within 0.05 eV on a centre and 1 point on a share nine times in ten, but another choice of orbitals often changes a share by 10 to 60% of itself, and typically moves a centre by 0.1 eV, or by 0.3 for an early metal's d and 0.7 for a metal's p."}, "notes": ["Our DFT code projects the states on free atoms' orbitals, made orthogonal by Löwdin's method, and our own script averages over energy, so counts and shares are approximate.", "A shell's centre is the mean energy of the middle 80% of its filled states, over all its element's atoms, and its marks are the means around their 10% and 90% points. Its count includes its share of the bonds, so a formally empty shell has one too.", "Energies are from the Fermi level, and states are counted down to −12 eV, or −17 for Al 3p. A shell may have gaps between its marks, so its centre is a mean and needn't be a level. Weight in a distant band can pull a mark far out, and the centre too.", "Densities of states are of both spins, and are converged to about 5%, except beside narrow peaks and in dips. Those at the Fermi level are averaged over about 0.1 eV, so beside a steep edge they take in its tail.", "The rest of the states lies in shells that aren't named, such as most elements' outer s, or in no orbital, as between the atoms. Most metals' empty p shells aren't projected on, so their neighbours' counts and shares take in part of that weight.", "The remaining notes are on the crystal's structure and ground state.", "r²SCAN can give a metal moments that are too large, or that the real one lacks, and can choose the wrong order."], "structure": {"cell": {"a": 5.004, "c": 3.535}, "sites": [["Mn", "1a", 0, 0, 0], ["Ni", "2f", 0, 0.5, 0], ["Ni", "4k", 0.251, 0.251, 0.5], ["Al", "1c", 0.5, 0.5, 0]], "relaxed_in": "r²SCAN", "starting_structure": "a calculated one from the Alexandria database"}, "values": {"filled_shells": {"Mn 3d": {"electrons_per_atom": 5.7, "centre_eV": -2.67, "lower_mark_eV": -4.6, "upper_mark_eV": -0.8}, "Ni 3d": {"electrons_per_atom": 8.8, "centre_eV": -2.12, "lower_mark_eV": -4.0, "upper_mark_eV": -0.8}, "Al 3p": {"electrons_per_atom": 2.6, "centre_eV": -4.33, "lower_mark_eV": -7.0, "upper_mark_eV": -1.5}}, "states_at_the_fermi_level_per_eV_per_atom": 0.53, "mean_states_per_eV_per_atom_in_ranges_from_the_fermi_level": {"−1.5 to 0 eV": 1.8, "−0.3 to 0 eV": 0.54, "0 to 0.3 eV": 0.63, "0 to 1.5 eV": 0.44}, "shares_at_the_fermi_level_percent": {"Ni 3d": 72, "Mn 3d": 7, "Al 3p": 4, "the rest": 17}, "states_at_the_fermi_level_per_eV_per_atom_of_its_element": {"Mn 3d": 0.3, "Ni 3d": 0.5, "Al 3p": 0.17}}, "ground_state": {"method": "r²SCAN", "program": "our DFT code", "energy_above_hull_meV_per_atom": 11, "magnetic_order": "ferromagnetic"}, "notes_on_the_results": {"notes": ["Within 1.5 eV of the Fermi level the density of states, per eV and atom and averaged over about 0.1 eV, is highest (3.30) at −0.90 eV. It stays above half of that from −2.03 to −0.68 eV, which reaches beyond those 1.5 eV. Within 1.5 eV of the Fermi level it is lowest (0.24) at +0.85 eV."]}, "run_times": {"this_property": ["Our DFT code, r²SCAN single point with density of states (8 atoms, 490 k-points, 3,211-point k-mesh for the density of states, spin-polarised): 29 s on 16 vCPUs (AMD EPYC)."]}}